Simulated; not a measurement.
{"formula": "K3AcSb2O6", "space_group": "P-3m1", "property": "effective masses", "method": {"name": "r²SCAN without spin–orbit coupling or phonons, as the bare bands' conductivity masses, averaged over each edge's carriers at 300 K", "program": "The DFT code and BoltzTraP2 26.3.1", "known_error": "In our tests against HSE06 with spin–orbit coupling, r²SCAN's mean masses were 8% off for the electrons of 12 semiconductors and 13% off for the holes of nine, which were mostly too light."}, "notes": ["A carrier's mass is the harmonic mean over directions.", "The distance to the next band is the least at one k-point, among the states within 0.1 eV of the edge.", "Spin–orbit coupling on its heavy atoms can change the masses markedly.", "The remaining notes are on the crystal's structure and ground state.", "The gap in r²SCAN is typically 20 to 30% too narrow, by our tests."], "caution": "Some of these results are doubtful; see the notes after them.", "structure": {"cell": {"a": 6.312, "c": 7.227}, "sites": [["K", "1a", 0, 0, 0], ["K", "2d", "1/3", "2/3", 0.3602], ["Ac", "1b", 0, 0, 0.5], ["Sb", "2d", "1/3", "2/3", 0.8383], ["O", "6i", 0.1797, 0.8203, 0.7053]], "relaxed_in": "r²SCAN", "starting_structure": "a calculated one from the Alexandria database"}, "values": {"electron_mass_mₑ": 0.88, "electron_masses_by_direction_mₑ": {"in the ab plane": 0.73, "along c": 1.5}, "electron_density_of_states_mass_mₑ": 1.4, "effective_density_of_conduction_states_at_300_K_per_cm3": 4e+19, "conduction_bottom_at": "K", "distance_to_the_next_conduction_band_eV": 1.03, "hole_mass_mₑ": 2.0, "hole_masses_by_direction_mₑ": {"in the ab plane": 2.1, "along c": 1.8}, "hole_density_of_states_mass_mₑ": 5.5, "effective_density_of_valence_states_at_300_K_per_cm3": 3.2e+20, "valence_top_at": "L", "distance_to_the_next_valence_band_eV": 0.31}, "ground_state": {"method": "r²SCAN", "program": "dft", "energy_above_hull_meV_per_atom": 0, "magnetic_order": "none"}, "notes_on_the_results": {"notes": ["HSE06 puts the valence top at Γ, so the holes' masses may differ from these."]}, "run_times": {"this_property": ["r²SCAN single point with band energies (12 atoms, 4×4×4 k-mesh, bands at 38 k-points): 31 s on 4 vCPUs (Intel Xeon).", "r²SCAN single point with band energies, 4 runs (12 atoms, 4×4×4 k-mesh): from 13 s (bands at 232 k-points) to 17 s (bands at 320 k-points) on 16 vCPUs (AMD EPYC), summing to 58 s.", "BoltzTraP2, band interpolation and Boltzmann transport (12 atoms, 4 bands, 487 irreducible k-points): 4 s on 4 vCPUs (Intel Xeon).", "Together these used 18 vCPU-minutes."]}}